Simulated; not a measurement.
{"formula": "Ca2BiF", "space_group": "P2_1/c", "property": "point defect", "of": {"defect": "O on F's site"}, "method": {"name": "r²SCAN+rVV10 supercell at one k-point, searched from several starting structures in PBEsol, corrected for its size, and set against HSE06's band edges", "program": "VASP 6.6.1, with our DFT code for the band edges and the permittivity, and pydefect 0.10.1 for the correction", "known_error": "Twenty-four acceptors' levels were 0.26 eV from measured ones on average, and mostly too deep, and localised holes were up to 0.8 eV too deep; formation energies were 0.5 eV off for Schottky and Frenkel pairs, nearly all in halides, and a like calculation of neutral oxygen vacancies was 0.8 eV off."}, "notes": ["Charges from +1 to −1 were calculated, in a supercell of 48 atoms whose images lie 9.7 Å apart. There, at one mean-value k-point, away from Γ, VASP relaxed ten defect structures with PBEsol, and then, with r²SCAN+rVV10, the best at each charge that the defect held. A relaxation stops, often at its first step in the second functional, once it is predicted to gain under 4 meV more in the first or 8 meV in the second, and that gain is counted. One that runs out of steps may have up to 50 meV left. The size correction (after Kumagai and Oba) uses a static permittivity of 13 to 29 by axis.", "Only the nearest neighbours are listed, so longer bonds may be left out.", "The remaining notes are on the crystal's structure and ground state.", "Without spin–orbit coupling, the gap in r²SCAN+rVV10 of a compound of Pb, Bi or Po can be far wider than the real one, as it is in PbTe and Bi₂Te₃.", "With spin–orbit coupling a gap in r²SCAN+rVV10 is usually too narrow, so it needn't be nearer the real one than the gap without."], "structure": {"cell": {"a": 9.001, "b": 6.67, "c": 7.064, "beta": 101.91}, "sites": [["Ca", "4e", 0.0428, 0.2398, 0.3807], ["Ca", "4e", 0.3574, 0.5064, 0.2185], ["Bi", "4e", 0.2821, 0.5113, 0.688], ["F", "4e", 0.0993, 0.0449, 0.6561]], "relaxed_in": "r²SCAN+rVV10", "starting_structure": "a calculated one from the Alexandria database"}, "values": {"host_band_gap_eV": 1.56, "stable_charges": [0, -1], "further_charges_may_be_stable": true, "transition_levels": [{"charges": "0/-1", "above_valence_band_eV": 0.22, "below_conduction_band_eV": 1.34, "kind": "hole localised at the defect"}], "formation_energy_with_fermi_level_at_valence_band_top_eV": {"0": 0.9, "-1": 1.12}, "formation_energy_with_fermi_level_in_mid_gap_eV": 0.34, "growth_for_these_energies": {"favours_the_defect": "most", "chemical_potentials_from_elements_at_0_K_eV": {"O": -5.46, "F": -5.73}, "in_equilibrium_with": ["the phases into which the crystal would decompose, in its place", "solid CaF₂ from the Materials Project", "solid Ca₅Bi₃F (structure by analogy)", "solid Ca₃BiF₄ from our own calculations", "solid Ca₄Bi₂O from the Materials Project"]}, "unpaired_electrons": {"0": 1, "-1": 0}, "capture_of_a_carrier": {"charge_before": 0, "captures": "electron", "zero_phonon_line_eV": 1.34, "relaxation_energy_eV": 0.53, "mean_phonon_energy_meV": 24, "huang_rhys_factor": 22.2, "classical_barrier_to_nonradiative_capture_eV": 0.3, "emission_peak_if_radiative_eV": 0.8, "emission_width_at_300_K_eV": 0.41}}, "ground_state": {"method": "r²SCAN+rVV10", "program": "our DFT code", "energy_above_hull_meV_per_atom": 18, "magnetic_order": "none"}, "notes_on_the_results": {"notes": ["Aligned by the mean electrostatic potential, HSE06's valence-band top lies 0.11 eV below r²SCAN+rVV10's, and its conduction-band bottom level with r²SCAN+rVV10's, whose gap is 1.45 eV with the supercell's settings. These values leave out spin–orbit coupling, which narrows the ground state's gap by 0.42 eV. Unless it is said below, a deep level stays put while those edges move, so its depth changes by that edge's shift.", "At the level (0/−1) the hole is localised on a pair of Bi that were 4.65 Å apart. Its energy is taken from the orbital that it empties, in the distorted cell with that orbital filled, since r²SCAN would spread it out, and moves with the valence-band top from r²SCAN to HSE06. It isn't known whether the defect can turn positive, since no starting structure put a second hole into the first one's distortion.", "At a charge of −1, it has 4 Ca at 2.17 to 2.20 Å and 1 F at 2.74 Å, where F had 4 Ca at 2.27 to 2.31 Å and 1 F at 2.61 Å. At a charge of 0 the defect has the localised hole. It is shared by two Bi, which close from 4.65 to 4.25 Å and hold 41% and 32% of its orbital.", "These energies put the crystal 18 meV per atom above its competing phases of other formulas, which is within the functional's error, so it is taken as level with them, which narrows the chemical potentials' range or fixes them.", "At a charge of 0 the defect can capture an electron from the conduction-band bottom, which frees 1.34 eV. The atoms then move, by 5.7 amu^½ Å in mass-weighted distance, and give 0.53 eV to phonons, so the emission peaks at 0.80 eV. Of that relaxation, 0.16 eV is the correction for the cell's size, mostly for the ions' polarisation beyond it. The motion and its forces are only those within the cell. By the forces that set off that motion, the phonons' mean energy is 24 meV, and so the Huang–Rhys factor is 22. That makes the band 0.27 eV wide at half its height in the cold, and 0.41 eV at 300 K. The two states' parabolas cross 0.30 eV up, which is the classical barrier to capture without light. Any error in HSE06's gap passes into these energies. Stiff modes rule the phonons' mean energy, so the Huang–Rhys factor is a lower bound. In our tests in GaN, this method's emission peaks were 0.15 to 0.9 eV too low.", "F₂ and O₂ are taken as no richer than at 1000 K and 1 bar, and all else is at 0 K. With the Fermi level less than 0.44 eV below the conduction-band bottom its energy is below zero, so it would form until it had pushed the Fermi level back."]}, "run_times": {"this_property": ["Our DFT code, r²SCAN single point (16 atoms, 24 k-points): 14 s on 4 vCPUs (AMD EPYC).", "Our DFT code, r²SCAN single point (16 atoms, 90 k-points): 11 s on 16 vCPUs (AMD EPYC).", "Our DFT code, r²SCAN single point with band energies (16 atoms, 24 k-points, bands at 74 k-points): 17 s on 16 vCPUs (AMD EPYC).", "Our DFT code, r²SCAN single point with band energies, 3 runs (16 atoms): from 17 s (24 k-points, bands at 10 k-points) to 24 s (24 k-points, bands at 22 k-points) on 4 vCPUs (AMD EPYC), summing to 62 s.", "Our DFT code, HSE06 single point with band energies (16 atoms, 40 k-points, bands at 2 k-points): 2.1 min on 32 vCPUs (AMD EPYC).", "Our DFT code, r²SCAN DFPT Γ-point phonons, permittivity and Born charges with their ground state (16 atoms, 36 k-points, 100-point k-mesh for the density and further k-points of its own for the field's response): 2.0 min on 16 vCPUs (AMD EPYC).", "pydefect, finite-size charge corrections, 14 runs: 2 to 4 s each on 4 vCPUs (AMD EPYC), summing to 34 s.", "Its runs, timed or not, include those on the perfect crystal, and any on an element, but not those behind its hull of competing phases."]}}